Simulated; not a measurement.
{"formula": "PdCu2Zn4", "space_group": "I4/mmm", "property": "optical response and colour of a metal", "method": {"name": "r²SCAN", "program": "dft", "known_error": "In our tests on 21 metals, its reflectance near 633 nm missed the measured one by 4 percentage points in the median, but by 19 to 28 in copper, TiN and AuAl₂, and in an earlier test by 38 in VN."}, "notes": ["The spectrum is that of independent particles, without local fields or spin–orbit coupling. The free electrons' damping isn't calculated, but taken as 0.1 eV. The transitions between bands are smeared by 0.1 eV, and their lifetimes, which would smooth peaks and dips, are left out.", "A reflectance is a flat surface's at normal incidence, and the colour is that of its mirror reflection in daylight. They and ε are means over polarisations. The film is free-standing and has that mean ε, and the sunlight is AM1.5G. The sphere is far smaller than the wavelength, and a value for a range is a mean over photon energy.", "r²SCAN puts the filled d bands of Cu too high, so any transitions from them begin too low, in a true metal by some tenths of an eV.", "The lowest plasmon is taken as the first energy at which ε₁ rises through zero with an ε₂ under 2, or under 5 if that zero is sharp. The strongest peak of energy loss can lie far higher. Over 8 eV ε₁ often grazes zero, so the plasmon can be many eV wide, and another zero could have counted. Its energy hasn't been tested against measurement."], "structure": {"cell": {"a": 5.988, "c": 5.598}, "sites": [["Pd", "2a", 0, 0, 0], ["Cu", "4c", 0, 0.5, 0], ["Zn", "8f", 0.25, 0.25, 0.25]], "relaxed_in": "r²SCAN", "starting_structure": "a calculated one from the Alexandria database"}, "values": {"unscreened_plasma_energy_of_free_electrons_eV": 7.15, "least_unscreened_plasma_energy_over_polarisations_eV": 6.99, "polarisation_of_plasmon_and_onset": "none, as they are those of the mean ε", "lowest_plasmon_eV": 12.61, "interband_onset_eV": null, "reflectance_percent": {"450 nm": 56, "550 nm": 83, "633 nm": 88, "650 nm": 88}, "permittivity_at_633_nm": {"ε1": -19, "ε2": 6.0}, "interband_ε2": {"0.5 eV": 91, "0.75 eV": 56, "1 eV": 32, "1.25 eV": 28, "1.5 eV": 13, "2 eV": 5.1, "3 eV": 6.4, "5 eV": 5.8}, "plasmonic_quality_−ε1/ε2_at_633_nm": 3.2, "colour_CIELAB": {"L*": 93, "a*": -4, "b*": 20, "C*": 20}, "sunlight_absorbed_by_an_opaque_piece_percent": 18, "daylight_through_a_10_nm_film_percent": 45, "width_of_hyperbolic_range_eV": 0.0, "absorption_of_a_small_sphere_in_water_um2_per_um3": {"400 to 700 nm": 30, "700 to 1350 nm": 1.6}, "mean_interband_ε2_from_800_to_2500_nm": 40}, "ground_state": {"method": "r²SCAN", "program": "dft", "energy_above_hull_meV_per_atom": 93, "magnetic_order": "none"}, "notes_on_the_results": {"notes": ["The free electrons' plasma energy is 7.15 eV (7.0 across c and 7.5 along c). With the transitions between bands, the lowest plasmon lies at 12.61 eV, where the mean ε₁ rises through zero and ε₂, with the free electrons' part, is 1.2.", "Up to 8 eV, the mean ε₂ of the transitions between bands has a local peak of 7.5 at 4.0 eV. It is already over 1 at 0.3 eV, the lowest energy that is looked at, so no onset is given. A clear window, in which it stays under 1 just above the plasmon, is looked for only where the plasmon lies under 5 eV.", "At 633 nm, depending on the polarisation, it reflects 86% across c and 92% along c, a contrast of 6 points.", "Between 0.5 and 5 eV, a small sphere of it in water absorbs with its most prominent peak at 2.86 eV, where its cross-section for each volume is 68 μm² per μm³ and ε is −4.0 + 2.5i for the polarisation that absorbs most. By 5 eV that cross-section has risen further, to 89. The sphere's plasmon needs ε₁ near −3.5 and a small ε₂."]}, "run_times": {"this_property": ["r²SCAN single point with independent-particle optics (7 atoms, 576 k-points, 288-point k-mesh for the optics, 91 bands, k·p interpolation between the k-points): 51 s on 4 vCPUs (AMD EPYC)."]}}